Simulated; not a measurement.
{"property": "binding energies and charge levels of a defect pair", "host": "monoclinic HfO₂", "formula": "HfO2", "space_group": "P2_1/c", "defect": "Sr on a site of Hf next to Y on a site of Hf", "symbol": "Sr_Hf–Y_Hf", "method": "The defects' values and the gaps are calculated by DFT, and not measured. The main ones are the hybrid HSE06's, with PBE0's and r²SCAN's beside them where those were obtained. The program is the DFT code, a plane-wave PAW code, at 420 eV, with one mean-value k-point in each supercell. In every functional the cell is held at r²SCAN's lattice, and the host's sites and the distances between them are r²SCAN's. At each charge r²SCAN relaxed many starts in the small cell (sites, bonds made or broken, spins and random moves), and the best of those in the main cell. HSE06 then relaxed the best few at the charges that might be stable, with further starts where a carrier might settle on one atom. PBE0, whose gap is wider, relaxed HSE06's lowest states again. Charged cells have Kumagai and Oba's correction (Phys. Rev. B 89, 195205), by our own code, with the static permittivity. Band edges are the perfect crystal's in the same functional, a hybrid's from a coarse mesh plus r²SCAN's change to a fine one, and they aren't shifted to the measured gap. As a check of the size, r²SCAN's lowest structures were relaxed again in the large cell. There is no spin–orbit coupling, dispersion term or vibrational energy. Each run's spin is collinear and fixed. Open shells with no net spin were tried only on dangling bonds in a covalent crystal, or where some moments had turned over by themselves. Holes on separate anions were mostly tried only with parallel spins, so their net spin is undecided.", "known_error": "Against 60 measured levels of pairs, most of them in Si and none a deep one in an oxide, this method's HSE06 missed by 0.09 eV on average and by at most 0.42, so close levels or spins may be in the wrong order, and 14 of the 60 came out metastable or at or beyond a band's edge. Against 18 measured binding energies HSE06 missed by 0.21 eV on average and by at most 0.74, nearly always binding too strongly. Other functionals' values weren't checked against measurements. Levels in wide-gap oxides and nitrides are probably less sure, since they move with the share of exact exchange. The large cell moved about 95% of r²SCAN's levels and bindings by 0.09 eV or less, though it tends to move a layered host's further. Searching 61 defects again, with three times the random moves, found a lower state in HSE06 for 5 of them, by 0.2 to 0.5 eV, and at 7 of 183 stable charges.", "definitions": "The two parts are nearest neighbours of their kinds of site, and an interstitial lies beside its partner or on an atom beside it. A binding energy is the separate parts' energy less the pair's, so it's positive where they attract. At a fixed charge the parts share it in the cheapest way that their counted states allow, which may leave a hole (h⁺) or an electron (e⁻) to the crystal. At a given Fermi level each has its own stable charge, and electrons come and go at that level. A neutral defect is the lowest of its neutral state and its charged ones with their carriers given to the crystal, at the band's edge or self-trapped. Each charge has the lowest sites, shape and spin that were found for it, so a level may join states on unlike sites. Levels are thermodynamic. Stable charges, structures and unlabelled values are HSE06's. A level at or just beyond an edge is of a localised state, and may lie inside the real gap, above all where HSE06's is too narrow. Another functional's values are for the same charges, from its own valence band, and may lie outside its own gap. They're left out where no such state was obtained in it, or its lowest isn't counted. A state isn't counted if a carrier has over 30% of its weight spread on the far half of the atoms, so shallow, hydrogen-like levels are missing, and such a donor or acceptor shows as charged across the gap. Nor is one in which the host breaks down at an extreme charge, by joining its anions with more holes than the parts bring or by further atoms leaving their sites, though most that have a milder charge's shape do count, as do most pairs with v_O at +2. Such states weren't searched in full. A state's energy is its cell's less the perfect cell's, with its electrons exchanged at the valence band's top and no reservoir for its atoms. Its nearest atoms are in Å from its middle. An atom's moment is the spin in its share of the cell, which can be a neighbour's dangling bond's. A small v is a vacancy.", "notes_with_values_in_HSE06_unless_they_name_another_method": ["Some of these results are doubtful; see the notes after them."], "band_gap_eV": {"HSE06": 5.69, "PBE0": 6.45, "r2SCAN": 4.59}, "binding_energies": {"at_fixed_charge": [{"reaction": "Sr_Hf(+1) + Y_Hf(-1) → Sr_Hf–Y_Hf(0)", "binding_eV": {"HSE06": 0.52, "PBE0": 0.52}}, {"reaction": "Sr_Hf(0) + Y_Hf(-1) → Sr_Hf–Y_Hf(-1)", "binding_eV": {"HSE06": 0.45, "PBE0": 0.45, "r2SCAN": 0.43, "r2SCAN_in_the_large_cell": 0.44}}, {"reaction": "Sr_Hf(-2) + Y_Hf(-1) → Sr_Hf–Y_Hf(-3)", "binding_eV": {"HSE06": -0.35, "PBE0": -0.35, "r2SCAN": -0.34, "r2SCAN_in_the_large_cell": -0.33}}], "by_fermi_level_in_HSE06": [{"fermi_level": "the host's own trapped hole's", "reaction": "Sr_Hf(+2) + Y_Hf(+1) + 3 e⁻ → Sr_Hf–Y_Hf(0)", "binding_eV": {"HSE06": -0.27}}, {"fermi_level": "mid-gap", "reaction": "Sr_Hf(-2) + Y_Hf(-1) → Sr_Hf–Y_Hf(-3)", "binding_eV": {"HSE06": -0.35}}, {"fermi_level": "the conduction band's bottom", "reaction": "Sr_Hf(-2) + Y_Hf(-1) → Sr_Hf–Y_Hf(-3)", "binding_eV": {"HSE06": -0.35}}], "between_neutral_defects_in_HSE06": {"binding_eV": {"HSE06": 0.64}, "with_their_carriers_in_the_crystal": []}, "further_apart_in_r2SCAN": {"charge": -3, "about": "Some pairings beyond nearest neighbours, on the nearest pair's kinds of site, each relaxed once at its spin, with no search. A negative energy means that it's bound more strongly.", "pairings": [{"sites_apart_Å": 4.54, "energy_above_the_nearest_pair_eV": {"r2SCAN": -0.1}}]}}, "stable_charges_in_HSE06": [0, -1, -3], "charge_transition_levels": [{"transition": "(0/-1)", "above_valence_band_eV": {"HSE06": 0.66, "PBE0": 1.04}, "below_conduction_band_in_HSE06_eV": 5.03}, {"transition": "(-1/-3)", "above_valence_band_eV": {"HSE06": 1.61, "PBE0": 2.0, "r2SCAN": 0.79, "r2SCAN_in_the_large_cell": 0.8}, "below_conduction_band_in_HSE06_eV": 4.08}], "levels_of_metastable_charges_between": [{"transition": "(-1/-2)", "above_valence_band_eV": {"HSE06": 2.05, "r2SCAN": 1.07}, "below_conduction_band_in_HSE06_eV": 3.64}, {"transition": "(-2/-3)", "above_valence_band_eV": {"HSE06": 1.17, "r2SCAN": 0.51}, "below_conduction_band_in_HSE06_eV": 4.52}], "parts_alone": {"Sr_Hf": {"stable_charges_in_HSE06": [2, 1, 0, -2], "charge_transition_levels": [{"transition": "(+2/+1)", "above_valence_band_eV": {"HSE06": 0.38, "PBE0": 0.76, "r2SCAN": -0.19, "r2SCAN_in_the_large_cell": -0.18}, "below_conduction_band_in_HSE06_eV": 5.3}, {"transition": "(+1/0)", "above_valence_band_eV": {"HSE06": 0.59, "PBE0": 0.97, "r2SCAN": -0.08, "r2SCAN_in_the_large_cell": -0.08}, "below_conduction_band_in_HSE06_eV": 5.1}, {"transition": "(0/-2)", "above_valence_band_eV": {"HSE06": 1.21, "PBE0": 1.59, "r2SCAN": 0.41, "r2SCAN_in_the_large_cell": 0.42}, "below_conduction_band_in_HSE06_eV": 4.48}], "levels_of_metastable_charges_between": [{"transition": "(0/-1)", "above_valence_band_eV": {"HSE06": 1.33, "PBE0": 1.72, "r2SCAN": 0.38, "r2SCAN_in_the_large_cell": 0.38}, "below_conduction_band_in_HSE06_eV": 4.36}, {"transition": "(-1/-2)", "above_valence_band_eV": {"HSE06": 1.08, "PBE0": 1.47, "r2SCAN": 0.44, "r2SCAN_in_the_large_cell": 0.46}, "below_conduction_band_in_HSE06_eV": 4.6}]}, "Y_Hf": {"stable_charges_in_HSE06": [1, 0, -1], "charge_transition_levels": [{"transition": "(+1/0)", "above_valence_band_eV": {"HSE06": 0.25, "PBE0": 0.63}, "below_conduction_band_in_HSE06_eV": 5.44}, {"transition": "(0/-1)", "above_valence_band_eV": {"HSE06": 0.47, "PBE0": 0.85}, "below_conduction_band_in_HSE06_eV": 5.22}]}}, "states": [{"method": "HSE06", "charge": 0, "stable_for_fermi_levels_eV": [0.0, 0.66], "net_spin_μB": 1, "structure": "One O lies between the sites, with 1 O at 1.44 Å, 2 Hf at 2.14 to 2.79 Å, 1 Y at 2.39 Å and 1 Sr at 2.49 Å. One Sr lies on a 7-fold site of Hf, with 7 O at 2.27 to 2.52 Å. One Y lies on a 7-fold site of Hf, with 7 O at 2.16 to 2.39 Å. A 3-fold site of O is empty, 1.25 Å from the O, 1.87 Å from the Sr and 2.12 Å from the Y. Its largest moments, in μB, are 0.59 on O and 0.37 on O.", "energy_eV": {"HSE06": 24056.114}, "of_which_Kumagai_Oba_correction_eV": 0, "nearest_atoms": ["O -0.06 -0.35 0.99", "Sr -1.46 1.26 -0.30", "Y 1.37 -1.26 -0.68", "O -0.37 -0.45 2.40", "Hf 1.13 1.10 2.03", "O -0.49 -2.30 -1.06", "O 2.07 -2.73 0.79", "O 0.40 -0.26 -2.43", "O 2.47 -2.76 -1.94", "O -0.33 3.08 -1.03", "O 2.95 0.00 -1.76", "O -2.38 -0.19 -1.83", "O 2.53 -0.04 0.96", "O -2.85 -0.28 0.96", "O -3.18 2.62 0.81", "O -2.77 2.54 -2.01", "O -0.71 2.12 1.95", "Hf -2.14 -1.69 2.28", "O 1.93 2.51 0.69", "O -0.84 -3.09 1.59", "O -1.15 2.80 4.07"], "next_state_found": {"method": "HSE06", "higher_by_eV": {"HSE06": 0.03}, "net_spin_μB": 1, "structure": "One O lies between the sites, with 1 O at 1.45 Å, 2 Hf at 2.17 to 2.72 Å, 1 Y at 2.39 Å and 1 Sr at 2.54 Å. One Sr lies on a 7-fold site of Hf, with 7 O at 2.29 to 2.54 Å. One Y lies on a 7-fold site of Hf, with 7 O at 2.16 to 2.39 Å. A 3-fold site of O is empty, 1.34 Å from the O, 1.89 Å from the Sr and 2.10 Å from the Y. Its largest moments, in μB, are 0.81 on O."}}, {"method": "HSE06", "charge": -1, "stable_for_fermi_levels_eV": [0.66, 1.61], "net_spin_μB": 0, "structure": "One O lies between the sites, with 1 O at 1.45 Å, 2 Hf at 2.18 to 2.72 Å, 1 Y at 2.37 Å and 1 Sr at 2.55 Å. One Sr lies on a 7-fold site of Hf, with 7 O at 2.27 to 2.55 Å. One Y lies on a 7-fold site of Hf, with 7 O at 2.16 to 2.37 Å. A 3-fold site of O is empty, 1.32 Å from the O, 1.86 Å from the Sr and 2.12 Å from the Y.", "energy_eV": {"HSE06": 24056.772}, "of_which_Kumagai_Oba_correction_eV": 0.231, "nearest_atoms": ["O -0.07 -0.41 1.02", "Sr -1.44 1.27 -0.32", "Y 1.36 -1.24 -0.68", "O -0.39 -0.41 2.43", "O -0.50 -2.28 -1.07", "Hf 1.05 1.19 1.99", "O 2.07 -2.70 0.78", "O 0.40 -0.24 -2.45", "O 2.47 -2.74 -1.94", "O -0.31 3.09 -1.08", "O 2.95 0.02 -1.77", "O -2.39 -0.17 -1.85", "O 2.51 0.00 0.93", "O -0.66 2.18 1.75", "O -2.86 -0.26 0.95", "O -3.21 2.61 0.79", "O -2.76 2.56 -2.03", "Hf -2.13 -1.65 2.27", "O -0.85 -3.09 1.60", "O 1.96 2.56 0.68"], "next_state_found": {"method": "HSE06", "higher_by_eV": {"HSE06": 0.23}, "net_spin_μB": 0, "structure": "One O lies between the sites, with 1 O at 1.44 Å, 1 Y at 2.22 Å, 1 Hf at 2.54 Å and 1 Sr at 2.55 Å. One Sr lies on a 7-fold site of Hf, with 7 O at 2.27 to 2.55 Å. One Y lies on a 7-fold site of Hf, with 7 O at 2.20 to 2.25 Å. A 3-fold site of O is empty, 1.60 Å from the O, 1.87 Å from the Sr and 2.20 Å from the Y."}}, {"method": "HSE06", "charge": -2, "stable_for_fermi_levels_eV": null, "net_spin_μB": 1, "structure": "One Sr lies on a 7-fold site of Hf, with 7 O at 2.27 to 2.48 Å. One Y lies on a 7-fold site of Hf, with 7 O at 2.16 to 2.38 Å. Those two atoms are 3.95 Å apart. Its largest moments, in μB, are 0.57 on O and 0.39 on O.", "energy_eV": {"HSE06": 24058.822}, "of_which_Kumagai_Oba_correction_eV": 0.673}, {"method": "HSE06", "charge": -3, "stable_for_fermi_levels_eV": [1.61, 5.69], "net_spin_μB": 0, "structure": "One Sr lies on a 7-fold site of Hf, with 7 O at 2.28 to 2.46 Å. One Y lies on a 7-fold site of Hf, with 7 O at 2.15 to 2.35 Å. Those two atoms are 3.41 Å apart.", "energy_eV": {"HSE06": 24059.991}, "of_which_Kumagai_Oba_correction_eV": 1.29, "nearest_atoms": ["Sr 1.11 -1.27 0.20", "Y -1.11 1.27 -0.20", "O -2.96 2.34 -0.52", "O -2.28 -0.40 0.54", "O 0.42 0.22 -1.44", "O -0.38 2.84 1.27", "O 3.11 -0.25 0.58", "O 2.33 -3.07 -0.53", "O -0.07 0.29 1.60", "O -1.97 0.50 -2.19", "O 0.07 2.89 -1.43", "O 1.94 -2.05 2.34", "O -0.59 -2.60 1.35", "O -0.11 -2.51 -1.53"], "next_state_found": {"method": "HSE06", "higher_by_eV": {"HSE06": 0.06}, "net_spin_μB": 0, "structure": "One Sr lies on a 7-fold site of Hf, with 7 O at 2.27 to 2.45 Å. One Y lies on a 7-fold site of Hf, with 7 O at 2.16 to 2.38 Å. Those two atoms are 3.97 Å apart."}}], "search": {"charges_tried": [-5, -4, -3, -2, -1, 0, 1, 2], "r2SCAN_relaxations_in_the_small_cell": 440, "r2SCAN_relaxations_in_the_main_cell": 54, "HSE06_relaxations": 46}, "host_crystal": {"lattice": "relaxed in r²SCAN", "primitive_cell_Å": ["5.1140 0.0000 -0.0063", "0.0000 5.1815 0.0000", "-0.8642 0.0000 5.2243"], "atoms_Å": ["Hf 0.8923 0.2168 1.5230", "Hf 3.3574 4.9648 3.6950", "Hf 3.7896 2.8075 1.0828", "Hf 0.4602 2.3740 4.1351", "O -0.1845 3.8465 2.7241", "O 4.4343 1.3350 2.4938", "O 4.0022 1.2557 5.1060", "O 0.2476 3.9258 0.1120", "O 1.6318 0.8613 3.4243", "O 2.6180 4.3202 1.7937", "O 2.1859 3.4521 4.4058", "O 2.0639 1.7294 0.8121"], "static_permittivity_in_r2SCAN_xx_yy_zz": [19.8, 18.3, 15.0], "supercells": {"small": {"atoms": 96, "nearest_image_Å": 10.6}, "main": {"atoms": 144, "nearest_image_Å": 12.4, "matrix": [[-1, 2, -1], [1, 2, 1], [2, -1, -1]], "k_point": [0.23, -0.23, -0.208]}, "large": {"atoms": 288, "nearest_image_Å": 15.9}}}, "notes_on_the_results": {"notes_with_values_in_HSE06_unless_they_name_another_method": ["Sr_Hf–Y_Hf(0) has more of the host's atoms off their sites than at -3, so its further carriers may be held by the rearranged host as much as by the defect.", "Sr_Hf–Y_Hf(-1) has more of the host's atoms off their sites than at -3, so its further carriers may be held by the rearranged host as much as by the defect.", "Sr_Hf–Y_Hf(+1) has a state in which atoms of the host have joined or left their sites to take the further holes, which isn't counted. It would lie under the less positive charges for a Fermi level below 0.49 eV.", "Sr_Hf–Y_Hf(+2) has a state in which atoms of the host have joined or left their sites to take the further holes, which isn't counted. It would lie under the less positive charges for a Fermi level below 0.42 eV.", "Sr_Hf(+2) has more bonds between the host's anions than at -2, so its further holes may be held by the rearranged host as much as by the defect.", "Sr_Hf(+1) has more bonds between the host's anions than at -2, so its further holes may be held by the rearranged host as much as by the defect.", "Sr_Hf(0) has more of the host's atoms off their sites than at -2, so its further carriers may be held by the rearranged host as much as by the defect.", "Y_Hf(+1) has a state in which atoms of the host have joined or left their sites to take the further holes, which isn't counted. It would lie under the less positive charges for a Fermi level below 0.79 eV. The state that is given lies 0.87 eV above it.", "Y_Hf(+2) has a state in which atoms of the host have joined or left their sites to take the further holes, which isn't counted. It would lie under the less positive charges for a Fermi level below 0.56 eV.", "In HSE06 the host traps a hole by itself, 0.10 eV from the band's edge, so a further one that a defect holds no more than 0.05 eV deeper isn't counted."]}, "run_times": ["search of many r²SCAN relaxations, four at a time, in the small cell, 11 runs (96 atoms): 1,564 to 4,415 s each on 16 vCPUs (AMD EPYC).", "r²SCAN relaxation, in the main cell, 56 runs: 79 to 617 s each on 8 vCPUs (AMD EPYC, Intel Xeon).", "HSE06 band edges, in the primitive cell (12 atoms): 17 s on 32 vCPUs (AMD EPYC).", "r²SCAN band edges, in the primitive cell, 2 runs (12 atoms): 8 to 42 s each on 32 vCPUs (AMD EPYC).", "HSE06 relaxation, in the main cell, 47 runs: 7 to 44 s each on one H100.", "r²SCAN relaxation, in the large cell: 94 s on 32 vCPUs (AMD EPYC).", "r²SCAN relaxation, in the large cell, 4 runs: 7 to 22 s each on one H100.", "PBE0 relaxation, in the main cell, 5 runs: 6 to 12 s each on one H100.", "PBE0 band edges, in the primitive cell (12 atoms): 15 s on 32 vCPUs (AMD EPYC)."]}